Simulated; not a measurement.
{"formula": "Rb3Co(CN)6", "space_group": "P2_1/c", "property": "Seebeck coefficient against doping and temperature", "of": {"carriers": "holes"}, "method": {"name": "Boltzmann equation at a constant relaxation time, on HSE06's bands with spin–orbit coupling, as our own script fitted them to its levels and r²SCAN's", "program": "The DFT code and BoltzTraP2 26.3.1", "known_error": "In our only tests with gaps over 1 eV in r²SCAN, on three oxides and TiCoSb, whose gaps reach 2.2 eV, it fell short of all 14 measured coefficients, typically by a third. Our checks add no k-points between the lines that a note describes, so a value can occasionally be off by several times what they show, above all where many bands cross near an edge, as in a supercell."}, "notes": ["Each mass is that of one parabolic band with as many holes and the same conductivity or Seebeck coefficient.", "The values without an axis are for grains of all orientations side by side. In so low a symmetry the axes are the conductivity's principal ones, which are found anew at each doping and temperature.", "While one sign of carrier conducts, the coefficient depends on how the relaxation time changes with energy, and not on its length. The second set of values has scattering in proportion to the density of states, which in doped crystals missed measurements by more, nearly always falling short, and sometimes had the wrong sign.", "Doping only moves the Fermi level in the static crystal's bands, which is crude at 10²¹ per cm³. Phonon drag and polarons are left out, and whether the crystal can be so doped or so heated isn't calculated.", "The remaining notes are on the crystal's structure and ground state.", "The gap in r²SCAN is typically 20 to 30% too narrow, by our tests.", "r²SCAN puts the magnetic metals Cr, Fe and Co too low in energy beside many of their compounds, so this crystal's energy above the hull may be too high."], "caution": "Some of these results are doubtful; see the notes after them.", "values": {"net_doping_per_cm3": [1e+18, 1e+19, 1e+20, 1e+21], "seebeck_coefficient_microvolt_per_K": {"300 K": [741, 543, 344, 146], "600 K": [816, 618, 419, 224], "900 K": [849, 650, 452, 254]}, "seebeck_coefficient_with_scattering_by_density_of_states_microvolt_per_K": {"300 K": [693, 495, 297, 107], "600 K": [788, 589, 392, 200], "900 K": [837, 639, 441, 246]}, "seebeck_coefficient_by_axis_microvolt_per_K": {"best conducting": {"300 K": [727, 528, 329, 160], "600 K": [832, 634, 436, 241], "900 K": [860, 662, 463, 265]}, "second": {"300 K": [752, 553, 355, 125], "600 K": [795, 597, 398, null], "900 K": [null, null, null, null]}, "third": {"300 K": [748, 550, 352, 159], "600 K": [816, 618, 420, 222], "900 K": [844, 646, 447, 248]}}, "conductivity_over_relaxation_time_1e18_per_ohm_m_s": {"300 K": [0.00082, 0.0082, 0.08, 0.65], "600 K": [0.00045, 0.0045, 0.044, 0.4], "900 K": [0.00033, 0.0033, 0.033, 0.31]}, "conductivity_over_relaxation_time_by_axis_1e18_per_ohm_m_s": {"best conducting": {"300 K": [0.00099, 0.0099, 0.096, 0.79], "600 K": [0.00059, 0.0059, 0.059, 0.55], "900 K": [0.00048, 0.0048, 0.047, 0.46]}, "second": {"300 K": [0.00097, 0.0097, 0.095, 0.75], "600 K": [0.00046, 0.0046, 0.045, null], "900 K": [null, null, null, null]}, "third": {"300 K": [0.0005, 0.005, 0.049, 0.4], "600 K": [0.00028, 0.0028, 0.028, 0.26], "900 K": [0.00021, 0.0021, 0.021, 0.2]}}, "fermi_level_below_the_valence_band_top_eV": {"300 K": [-0.18, -0.12, -0.06, 0.0], "600 K": [-0.41, -0.29, -0.17, -0.05], "900 K": [-0.66, -0.48, -0.3, -0.11]}, "conductivity_mass_in_electron_masses": {"300 K": [34, 34, 35, 44], "600 K": [63, 63, 64, 70], "900 K": [84, 85, 85, 90]}, "seebeck_mass_in_electron_masses": {"300 K": [6.8, 6.8, 6.7, 5.9], "600 K": [6.1, 6.1, 6.1, 5.9], "900 K": [5.2, 5.2, 5.2, 5.1]}, "highest_power_factor_over_relaxation_time_1e10_W_per_m_K2_s": {"300 K": 1.5, "600 K": 2.0, "900 K": 2.0}, "doping_at_that_power_factor_per_cm3": {"300 K": 5e+20, "600 K": 1e+21, "900 K": 1e+21}, "seebeck_coefficient_at_that_power_factor_microvolt_per_K": {"300 K": 199, "600 K": 224, "900 K": 254}, "gap_of_these_bands_eV": 6.84}, "structure": {"cell": {"a": 7.242, "b": 10.615, "c": 8.688, "beta": 108.04}, "sites": [["Rb", "2a", 0, 0, 0], ["Rb", "4e", 0.4986, 0.2281, 0.1269], ["Co", "2c", 0, 0, 0.5], ["C", "4e", 0.1163, 0.6592, 0.0228], ["C", "4e", 0.1738, 0.0556, 0.3925], ["C", "4e", 0.181, 0.0463, 0.6983], ["N", "4e", 0.1952, 0.7439, 0.5406], ["N", "4e", 0.2811, 0.0895, 0.3254], ["N", "4e", 0.2936, 0.0731, 0.8219]], "relaxed_in": "r²SCAN", "starting_structure": "a calculated one from the Materials Cloud three-dimensional crystals database, as copied in the data set Massive Atomic Diversity"}, "ground_state": {"method": "r²SCAN", "program": "dft", "energy_above_hull_meV_per_atom": 38, "magnetic_order": "none"}, "notes_on_the_results": {"notes": ["The holes are so heavy that they may hop rather than move in bands, which the calculation assumes.", "The bands are r²SCAN's, corrected by a fit to HSE06's own levels at 25 k-points. Near the edges the fit misses a point that is left out of it by about 6 meV, on average.", "The bands have a gap of 6.84 eV.", "Within 0.3 eV of their top, the valence bands have maxima at the zone-boundary point k = (0.5, 0.5, −0.5) (one valley), at the zone-boundary point k = (0.5, 0, −0.5) (one valley, 0.04 eV lower), at the zone-boundary point k = (0.5, 0.5, −0.5) (one valley, 0.11 eV lower), at the zone-boundary point k = (0.5, 0.5, −0.5) (one valley, 0.13 eV lower) and further off at other points. Here k is in the reciprocal axes of the conventional cell. Valleys with a barrier of under 15 meV between them count as one. Where two bands cross, the interpolation can make the crossing look like a valley.", "The sums count the calculated bands' states within 1.2 eV of the band edges, with BoltzTraP2's limit on the Fermi function's argument (fd._FD_XMAX) set to 60. For the second set, our script finds the mean squared velocity at each energy in bins of 0.005 meV, on up to eight randomly shifted k-meshes.", "BoltzTraP2 interpolated the bands from 119 k-points that symmetry leaves distinct, and misses further points near the edges by about 1 meV. The crystal's lattice planes lie up to 10.6 Å apart, so each k-point near a band edge was put on a line of 12 across the zone, at right angles to those planes. As a check, the sums were repeated with lines of half as many, and with a Fourier series that is smoother from one line to the next, each time with other random shifts. That changes the given tables of Seebeck coefficients and conductivities by 5% or less, with a coefficient's size taken as at least 86 μV/K and at most 500. Any that it changes by over 5%, or doesn't give, is null, as is an axis's coefficient wherever its conductivity is. So is any mass or power factor that rests on one, or itself changes by over 10%, or whose best doping isn't settled.", "The highest power factor is sought among the dopings of 10¹⁷ to 10²¹ per cm³ that give the coefficient the carriers' own sign, and leave the Fermi level within 0.5 eV of the gap. At 600 and 900 K it is still rising at one of those limits."]}, "run_times": {"this_property": ["r²SCAN+SOC single point with band energies, 4 runs (32 atoms, 20 k-points): from 30 s (bands at 4 k-points) to 66 s (bands at 32 k-points) on 16 vCPUs (Intel Xeon), summing to 3.4 min.", "Gaussian-process model of a hybrid's correction to the bands, 3 runs: 1 to 2 s each on 4 vCPUs (AMD EPYC), summing to 5 s.", "HSE06+SOC single point with band energies, 3 runs (32 atoms, 6 k-points, light settings): from 95 s (bands at 3 k-points) to 2.3 min (bands at 9 k-points) on 32 vCPUs (Intel Xeon), summing to 5.9 min.", "r²SCAN+SOC single point with band energies, 2 runs (32 atoms, 20 k-points): 2.6 min (bands at 44 k-points) and 4.0 min (bands at 43 k-points) on 16 vCPUs (Intel Xeon).", "BoltzTraP2, band interpolation and Boltzmann transport, 3 runs (32 atoms, 29 bands): from 26 s to 28 s (both of those: 119 irreducible k-points) on 4 vCPUs (AMD EPYC), summing to 82 s.", "BoltzTraP2, band interpolation and search for valleys (32 atoms, 29 bands, 38 irreducible k-points): 2 s on 4 vCPUs (AMD EPYC).", "Together these used 5.9 vCPU-hours."]}}